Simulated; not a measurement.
{"formula": "Y2Ti2O7", "space_group": "C2/m", "property": "band gap", "method": {"name": "HSE06, without phonons or spin–orbit coupling, but for the values that name the coupling", "program": "dft"}, "notes": ["HSE06's band edges were sought on its k-mesh, at points where the ground state's bands lie at or near their edges, and where its own levels pointed to a narrower gap. So a place that symmetry doesn't fix is usually taken from those bands, and is only rough.", "Coordinates of k are in the reciprocal axes of the conventional cell."], "caution": "The crystal's structure or ground state is in some doubt; see the notes after the results.", "structure": {"cell": {"a": 6.768, "b": 9.361, "c": 5.218, "beta": 101.17}, "sites": [["Y", "4g", 0, 0.3098, 0], ["Ti", "4i", 0.2449, 0, 0.4027], ["O", "2c", 0, 0, 0.5], ["O", "4i", 0.4219, 0, 0.7226], ["O", "8j", 0.2337, 0.1626, 0.2082]], "relaxed_in": "r²SCAN", "starting_structure": "a calculated one from the Alexandria database"}, "values": {"band_gap_eV": 5.66, "gap_type": "indirect", "valence_top_at": "zone-boundary point k = (0, 1, 0)", "conduction_bottom_at": "near k = (0.35, 0, −0.15)", "least_direct_gap_eV": 5.74, "least_direct_gap_at": "zone-boundary point k = (0, 1, 0)", "band_gap_with_spin_orbit_eV": 5.66}, "ground_state": {"method": "r²SCAN", "program": "dft", "energy_above_hull_meV_per_atom": 43, "band_gap_eV": 4.39, "magnetic_order": "none"}, "notes_on_the_results": {"notes": ["Spin–orbit coupling doesn't change the gap in r²SCAN on this structure, and so is taken not to change HSE06's.", "The remaining notes are on the crystal's structure and ground state.", "The crystal lies 43 meV per atom above another structure of this formula, one built by analogy with a form of Nd₂Ti₂O₇, in space group P2_1.", "Another structure of this formula, a measured one (COD 4030878) in space group Fd-3m, lies 34 meV per atom below the crystal."], "on_the_method": {"known_error": "In our tests on 35 oxides of early transition metals to which it gave over 4 eV, HSE06's gap was always wider than the measured one, mostly an edge of absorption, by 1.0 eV on average."}}, "run_times": {"this_property": ["HSE06 single point with band energies (11 atoms, 36 k-points, bands at 7 k-points): 12 s on 16 vCPUs (AMD EPYC).", "r²SCAN+SOC single point with band energies (11 atoms, 64 k-points, with a search for the band edges over many further k-points): 9 s on 16 vCPUs (AMD EPYC).", "Together these used 5.6 vCPU-minutes.", "Of these, the runs added for a study of the band edges with spin–orbit coupling (methods run: r²SCAN+SOC) used 2.4 vCPU-minutes.", "A calculation may also rest on runs that weren't added for it."]}}